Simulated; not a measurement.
{"formula": "MgZr5Ru4", "space_group": "P4/mmm", "property": "optical response and colour of a metal", "method": {"name": "r²SCAN", "program": "dft", "known_error": "In our tests on 21 metals, its reflectance near 633 nm missed the measured one by 4 percentage points in the median, but by 19 to 28 in copper, TiN and AuAl₂, and in an earlier test by 38 in VN."}, "notes": ["The spectrum is that of independent particles, without local fields or spin–orbit coupling. The free electrons' damping isn't calculated, but taken as 0.1 eV. The transitions between bands are smeared by 0.1 eV, and their lifetimes, which would smooth peaks and dips, are left out.", "A reflectance is a flat surface's at normal incidence, and the colour is that of its mirror reflection in daylight. They and ε are means over polarisations. The film is free-standing and has that mean ε, and the sunlight is AM1.5G. The sphere is far smaller than the wavelength, and a value for a range is a mean over photon energy. The dip is the lowest clear local minimum from 390 to 750 nm, and its place is only rough.", "These are the figures of the magnetic order that is given, and can change much with that order. The plasma energy and colour can be far off if the moments are false.", "The lowest plasmon is taken as the first energy at which ε₁ rises through zero with an ε₂ under 2, or under 5 if that zero is sharp. The strongest peak of energy loss can lie far higher. Over 8 eV ε₁ often grazes zero, so the plasmon can be many eV wide, and another zero could have counted. Its energy hasn't been tested against measurement."], "caution": "The crystal's structure or ground state is in some doubt; see the notes after the results.", "values": {"unscreened_plasma_energy_of_free_electrons_eV": 2.83, "least_unscreened_plasma_energy_over_polarisations_eV": 1.77, "polarisation_of_plasmon_and_onset": "across c", "lowest_plasmon_eV": 12.49, "interband_onset_eV": null, "reflectance_percent": {"450 nm": 47, "550 nm": 52, "633 nm": 56, "650 nm": 57}, "permittivity_at_633_nm": {"ε1": 0.88, "ε2": 24}, "dip_in_reflectance": {"wavelength_nm": 400, "reflectance_percent": 46}, "interband_ε2": {"0.5 eV": 64, "0.75 eV": 49, "1 eV": 40, "1.25 eV": 31, "1.5 eV": 33, "2 eV": 23, "3 eV": 16, "5 eV": 13}, "colour_CIELAB": {"L*": 77, "a*": 1, "b*": 4, "C*": 5}, "sunlight_absorbed_by_an_opaque_piece_percent": 43, "daylight_through_a_10_nm_film_percent": 21, "width_of_hyperbolic_range_eV": 0.0, "absorption_of_a_small_sphere_in_water_um2_per_um3": {"400 to 700 nm": 12, "700 to 1350 nm": 4.1}, "mean_interband_ε2_from_800_to_2500_nm": 42}, "structure": {"cell": {"a": 3.272, "c": 16.968}, "sites": [["Mg", "1a", 0, 0, 0], ["Zr", "1d", 0.5, 0.5, 0.5], ["Zr", "2h", 0.5, 0.5, 0.1173], ["Zr", "2h", 0.5, 0.5, 0.3082], ["Ru", "2g", 0, 0, 0.2117], ["Ru", "2g", 0, 0, 0.4042]], "relaxed_in": "r²SCAN", "starting_structure": "a calculated one from the Alexandria database"}, "ground_state": {"method": "r²SCAN", "program": "dft", "energy_above_hull_meV_per_atom": 38, "magnetic_order": "antiferromagnetic", "kind_of_order_is_decided_in_this_method": false}, "notes_on_the_results": {"notes": ["The free electrons' plasma energy is 2.83 eV (3.2 across c and 1.8 along c). The plasmon is given for light polarised across c, where the crystal conducts best. That polarisation's ε₁ first rises through zero at 0.81 eV, but with an ε₂ of 41 that is too damped to count as a plasmon. The lowest zero that is sharp, or has little loss, is the plasmon at 12.49 eV.", "Up to 8 eV, the mean ε₂ of the transitions between bands has a local peak of 22 at 3.8 eV. For light polarised across c, the ε₂ of the transitions between bands is already over 1 at 0.3 eV, the lowest energy that is looked at, so no onset is given. A clear window, in which it stays under 1 just above the plasmon, is looked for only where the plasmon lies under 5 eV.", "At 633 nm, by axis, ε is 2.1 + 24i across c and −1.5 + 23i along c.", "The absorption of a small sphere of it in water has no strong, clear peak between 0.5 and 5 eV, but rises to 39 μm² per μm³ by 5 eV. The sphere's plasmon needs ε₁ near −3.5 and a small ε₂.", "From 0.3 eV, the lowest energy that is looked at, to 0.80 eV, ε₁ is negative for one polarisation and positive for another, and that is the widest of several such stretches. But to count as hyperbolic it has to be larger in size than ε₂ in both, and no such range is 0.05 eV wide. Within that stretch it comes nearest at 0.37 eV, where ε is −48 + 80i across c and 48 + 82i along c.", "The remaining notes are on the crystal's structure and ground state.", "The magnetic order is undecided, since the lowest states are too close to rank with confidence. Only some starts reach its moments, and DFT often gives such a metal moments that the real one lacks, so this one's may not be real."]}, "run_times": {"this_property": ["r²SCAN single point with independent-particle optics (10 atoms, 484 k-points, 242-point k-mesh for the optics, 167 bands, k·p interpolation between the k-points, spin-polarised): 96 s on 16 vCPUs (AMD EPYC)."]}}